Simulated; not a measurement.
{"formula": "Ca3Pd5Ga2", "space_group": "P4/mbm", "property": "relaxed structure and formation energy", "method": {"name": "r²SCAN", "program": "dft", "known_error": "On alloys and other crystals with few anions or none in our tests, it missed measured formation enthalpies by 0.05 eV per atom and volumes by 1.5% on average. Its competing phases and elements may have used any of our builds. Put on one zero, their energies agreed within 0.13 meV per atom in nine of ten, but about one magnetic run in fifty ended in another state."}, "notes": ["A learned potential took the relaxation's first steps, and DFT finished it. No distortion of lower symmetry was looked for, except any that an order of spins or orbitals brings, so the crystal may be unstable against one.", "The hull is built from a list of measured and predicted phases of these elements, in the same method. Most of those were relaxed by a learned potential and then loosely by DFT, which in a few left the potential's cell as it was.", "In our tests the cohesive energies of 22 transition metals missed by 0.4 eV per atom on average, and a compound carries its elements' errors in proportion.", "The states at the Fermi level are averaged over about 0.1 eV.", "A label such as Ca1 counts that element's sites, in the structure's order.", "The formation energy is relative to fcc Ca, fcc Pd (ferromagnetic in r²SCAN, unlike the real metal; the moments lower that metal by about 10 meV per Pd atom) and α-Ga.", "Our list of phases has no other structure of this formula, so none was compared."], "values": {"formation_energy_eV_per_atom": -0.718, "energy_above_hull_meV_per_atom": 92, "cohesive_energy_eV_per_atom": 3.96, "band_gap_eV": 0.0, "states_at_fermi_level_per_eV_per_atom": 0.31, "unenhanced_sommerfeld_coefficient_mJ_per_K2_per_mol_of_atoms": 0.72, "density_g_per_cm3": 6.83, "volume_Å3_per_atom": 19.24, "magnetic_order": "none", "dimensions_of_bonding": 3, "is_polar": false, "nearest_neighbours_Å": {"Pd–Ga": 2.53, "Ca–Ga": 2.9, "Ca–Pd": 3.01}, "neighbours": {"Ca1": "8 Pd at 3.01 Å and 6 Ca (4 at 3.72 and 2 at 3.79 Å)", "Ca2": "3 Ga (1 at 2.90 and 2 at 3.03 Å), 10 Pd (2 at 3.13, 4 at 3.22 and 4 at 3.29 Å) and 4 Ca (2 at 3.72 and 2 at 3.79 Å)", "Pd1": "4 Ga at 2.56 Å, 4 Pd at 2.90 Å and 4 Ca at 3.13 Å", "Pd2": "2 Ga at 2.53 Å (97° apart), 4 Pd (1 at 2.90, 1 at 2.97 and 2 at 3.30 Å) and 6 Ca (2 at 3.01, 2 at 3.22 and 2 at 3.29 Å)", "Ga": "6 Pd (4 at 2.53 and 2 at 2.56 Å) and 3 Ca (1 at 2.90 and 2 at 3.03 Å)"}, "shortest_distances_of_other_pairs_Å": {"Ga–Ga": 3.45}, "lowest_mixture_of_other_formulas": [{"formula": "Ca2Pd3Ga", "space_group": "R-3m", "share_of_atoms": 0.8, "formation_energy_eV_per_atom": -0.809, "structure_is_from": "Alexandria"}, {"formula": "CaPd3Ga2", "space_group": "Imma", "share_of_atoms": 0.2, "formation_energy_eV_per_atom": -0.818, "structure_is_from": "our own calculations"}], "energy_above_that_mixture_meV_per_atom": 92}, "structure": {"cell": {"a": 10.073, "c": 3.792}, "sites": [["Ca", "2a", 0, 0, 0], ["Ca", "4g", 0.175, 0.675, 0], ["Pd", "2c", 0, 0.5, 0.5], ["Pd", "8j", 0.0706, 0.2209, 0.5], ["Ga", "4g", 0.3789, 0.8789, 0]], "relaxed_in": "r²SCAN", "before_relaxation": {"source": "a calculated one from the Alexandria database", "space_group": "P4/mbm", "cell": {"a": 10.184, "c": 3.807}, "sites": [["Ca", "2a", 0, 0, 0], ["Ca", "4g", 0.1762, 0.6762, 0], ["Pd", "2c", 0, 0.5, 0.5], ["Pd", "8j", 0.0704, 0.2195, 0.5], ["Ga", "4g", 0.3809, 0.8809, 0]]}}, "notes_on_the_results": {"notes": ["No lower state came from starting with parallel spins."]}, "run_times": {"relaxation_and_ground_state": ["The learned potential PET-MAD, first guess at the structure, which DFT may not use (20 atoms): 13 s on 4 vCPUs (AMD EPYC).", "r²SCAN single point, 4 runs (20 atoms): from 20 s (80 k-points, light settings) to 48 s (80 k-points, spin-polarised, light settings) on 4 vCPUs (Intel Xeon), summing to 2.3 min.", "r²SCAN single point (20 atoms, 224 k-points): 22 s on 16 vCPUs (Intel Xeon).", "r²SCAN relaxation, 2 runs (20 atoms): 22 s (108 k-points, 6 steps) and 27 s (224 k-points, 4 steps) on 16 vCPUs (Intel Xeon).", "r²SCAN single point with band energies (20 atoms, 112 k-points, bands at 90 k-points): 26 s on 16 vCPUs (Intel Xeon).", "Together these used 36 vCPU-minutes."]}}